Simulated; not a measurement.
{"formula": "CsK5Ru2O9", "space_group": "Pnma", "property": "relaxed structure and formation energy", "method": {"name": "r²SCAN", "program": "dft", "known_error": "On oxides and halides in our tests, it missed measured formation enthalpies by 0.07 eV per atom and volumes by 1% on average. Its competing phases and elements may have used any of our builds. Put on one zero, their energies agreed within 0.13 meV per atom in nine of ten, but about one magnetic run in fifty ended in another state."}, "notes": ["A learned potential took the relaxation's first steps, and DFT finished it. No distortion of lower symmetry was looked for, except any that an order of spins or orbitals brings, so the crystal may be unstable against one.", "The hull is built from a list of measured and predicted phases of these elements, in the same method. Most of those were relaxed by a learned potential and then loosely by DFT, which in a few left the potential's cell as it was.", "In our tests the cohesive energies of 22 transition metals missed by 0.4 eV per atom on average, and a compound carries its elements' errors in proportion.", "A label such as K1 counts that element's sites, in the structure's order.", "The formation energy is relative to bcc Cs, bcc K, hcp Ru and O₂ molecules.", "Our list of phases has no other structure of this formula, so none was compared.", "The calculation leaves out spin–orbit coupling, which is strong on Ru, and can change or remove the moments, and with them the order and any gap.", "r²SCAN can choose the wrong magnetic order, or give one to a crystal that really has none."], "caution": "Some of these results are doubtful; see the notes after them.", "values": {"formation_energy_eV_per_atom": -1.517, "energy_above_hull_meV_per_atom": 0, "cohesive_energy_eV_per_atom": 4.05, "band_gap_eV": 0.73, "gap_is_direct": true, "least_direct_gap_eV": 0.73, "density_g_per_cm3": 3.53, "volume_Å3_per_atom": 18.69, "magnetic_order": "antiferromagnetic", "kind_of_order_is_decided_in_this_method": false, "net_moment_μB_per_formula_unit": 0.0, "dimensions_of_bonding": 3, "is_polar": false, "nearest_neighbours_Å": {"Ru–O": 1.76, "K–O": 2.63, "Cs–O": 2.94}, "neighbours": {"Cs": "7 O at 2.94 to 3.32 Å", "K1": "6 O at 2.63 to 2.91 Å", "K2": "6 O at 2.67 to 2.88 Å [1 more O at 3.36 Å]", "K3": "7 O at 2.68 to 3.18 Å [1 more O at 3.50 Å]", "Ru1": "5 O (2 at 1.80, 1 at 1.82 and 2 at 1.94 Å) [RuO₅ trigonal bipyramid]", "Ru2": "4 O (1 at 1.76 and 3 at 1.78 Å) [RuO₄ tetrahedron, angles 105 to 113°]", "O1 and O2": "1 Ru at 1.94 Å and 5 K at 2.64 to 2.74 Å", "O3": "1 Ru at 1.78 Å and 5 K (2 at 2.85, 1 at 2.87 and 2 at 3.18 Å)", "O4": "1 Ru at 1.76 Å and 3 K (2 at 2.90 and 1 at 2.91 Å)", "O5": "1 Ru at 1.82 Å, 4 K (2 at 2.82 and 2 at 2.88 Å) and 1 Cs at 2.94 Å", "O6": "1 Ru at 1.80 Å, 3 K (1 at 2.63, 1 at 2.67 and 1 at 2.68 Å) and 1 Cs at 3.26 Å", "O7": "1 Ru at 1.78 Å, 2 K at 2.76 and 2.77 Å and 2 Cs at 3.14 and 3.32 Å"}, "shortest_distances_of_other_pairs_Å": {"K–Ru": 3.38, "K–K": 3.41, "Cs–Ru": 3.76, "Cs–K": 3.87}, "lowest_mixture_of_other_formulas": [{"formula": "K4RuO5", "space_group": "P-1", "share_of_atoms": 0.588, "formation_energy_eV_per_atom": -1.508, "structure_is_by_analogy": true}, {"formula": "Cs2RuO4", "space_group": "Pnma", "share_of_atoms": 0.206, "formation_energy_eV_per_atom": -1.5, "structure_is_from": "the Materials Project"}, {"formula": "K2RuO4", "space_group": "P2_1/c", "share_of_atoms": 0.206, "formation_energy_eV_per_atom": -1.506, "structure_is_by_analogy": true}], "energy_above_that_mixture_meV_per_atom": -11}, "structure": {"cell": {"a": 17.025, "b": 8.223, "c": 9.077}, "sites": [["Cs", "4c", 0.2277, 0.25, 0.2436], ["K", "4c", 0.4784, 0.25, 0.7469], ["K", "8d", 0.0998, 0.0036, 0.5343], ["K", "8d", 0.1026, 0.5128, 0.9785], ["Ru", "4c", 0.0069, 0.25, 0.2517], ["Ru", "4c", 0.2457, 0.25, 0.8002], ["O", "4c", 0.0026, 0.25, 0.4657], ["O", "4c", 0.0102, 0.25, 0.038], ["O", "4c", 0.1469, 0.25, 0.736], ["O", "4c", 0.3144, 0.25, 0.6558], ["O", "4c", 0.4002, 0.25, 0.2538], ["O", "8d", 0.0596, 0.0599, 0.2551], ["O", "8d", 0.2439, 0.5777, 0.4176]], "relaxed_in": "r²SCAN", "before_relaxation": {"source": "a calculated one from the Materials Project", "space_group": "Pnma", "cell": {"a": 17.213, "b": 8.363, "c": 9.17}, "sites": [["Cs", "4c", 0.2277, 0.25, 0.2468], ["K", "4c", 0.477, 0.25, 0.7475], ["K", "8d", 0.1023, 0.0039, 0.5348], ["K", "8d", 0.1035, 0.5105, 0.9776], ["Ru", "4c", 0.0057, 0.25, 0.2512], ["Ru", "4c", 0.2448, 0.25, 0.7951], ["O", "4c", 0.0022, 0.25, 0.4647], ["O", "4c", 0.0086, 0.25, 0.0381], ["O", "4c", 0.1438, 0.25, 0.7348], ["O", "4c", 0.3123, 0.25, 0.6462], ["O", "4c", 0.3991, 0.25, 0.2538], ["O", "8d", 0.058, 0.0601, 0.2538], ["O", "8d", 0.2437, 0.5778, 0.4145]]}}, "notes_on_the_results": {"notes": ["The relaxed crystal is itself among the listed phases, one from the Materials Project, and the Materials Project or the COD lists a sample in its space group.", "The magnetic order is undecided, since the lowest states are too close to rank with confidence.", "The band gap is direct, at the zone-boundary point k = (0, 0.5, 0). The valence bands are as high at the zone-boundary point k = (0, 0, 0.5), to within 0.01 eV. The conduction bands are as low at Γ, to within 0.01 eV. Here k is in the reciprocal axes of the conventional cell.", "Without a U, the gap in r²SCAN of a compound with moments on an open d shell can be several times too narrow."]}, "run_times": {"relaxation_and_ground_state": ["The learned potential PET-MAD, first guess at the structure, which DFT may not use (68 atoms): 17 s on 4 vCPUs (AMD EPYC).", "r²SCAN single point, 53 runs: from 20 s (68 atoms, 18 k-points, light settings) to 2.6 min (68 atoms, 36 k-points, spin-polarised) on 16 vCPUs, summing to 49 min.", "r²SCAN relaxation (68 atoms, 36 k-points, spin-polarised, 6 steps): 2.9 min on 16 vCPUs (AMD EPYC).", "r²SCAN single point with band energies, 2 runs (68 atoms, 36 k-points, spin-polarised): 4.1 min (bands at 49 k-points) and 5.0 min (bands at 42 k-points) on 16 vCPUs (AMD EPYC).", "Together these used 16 vCPU-hours."]}}